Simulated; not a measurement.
{"property": "binding energies and charge levels of a defect pair", "host": "zinc-blende GaAs", "formula": "GaAs", "space_group": "F-43m", "defect": "Mg on a site of Ga next to an interstitial H", "symbol": "Mg_Ga–H_i", "method": "The defects' values and the gaps are calculated by DFT, and not measured. The main ones are the hybrid HSE06's, with r²SCAN's beside them where those were obtained. The program is the DFT code, a plane-wave PAW code, at 420 eV, with one mean-value k-point in each supercell. In every functional the cell is held at r²SCAN's lattice, and the host's sites and the distances between them are r²SCAN's. At each charge r²SCAN relaxed many starts in the small cell (sites, bonds made or broken, spins and random moves), and the best of those in the main cell. HSE06 then relaxed the best few at the charges that might be stable, with further starts where a carrier might settle on one atom. In the main cell the lowest states' energies add r²SCAN's change from that k-point to a 2×2×2 mesh. Charged cells have Kumagai and Oba's correction (Phys. Rev. B 89, 195205), by our own code, with the static permittivity. Band edges are the perfect crystal's in the same functional, a hybrid's from a coarse mesh plus r²SCAN's change to a fine one, and they aren't shifted to the measured gap. As a check of the size, r²SCAN's lowest structures were relaxed again in the large cell. There is no spin–orbit coupling, dispersion term or vibrational energy. Each run's spin is collinear and fixed. Open shells with no net spin were tried only on dangling bonds in a covalent crystal, or where some moments had turned over by themselves. Holes on separate anions were mostly tried only with parallel spins, so their net spin is undecided.", "known_error": "Against 60 measured levels of pairs, most of them in Si and none a deep one in an oxide, this method's HSE06 missed by 0.09 eV on average and by at most 0.42, so close levels or spins may be in the wrong order, and 14 of the 60 came out metastable or at or beyond a band's edge. Against 18 measured binding energies HSE06 missed by 0.21 eV on average and by at most 0.74, nearly always binding too strongly. Other functionals' values weren't checked against measurements. Levels in wide-gap oxides and nitrides are probably less sure, since they move with the share of exact exchange. The large cell moved about 95% of r²SCAN's levels and bindings by 0.09 eV or less, though it tends to move a layered host's further. Searching 61 defects again, with three times the random moves, found a lower state in HSE06 for 5 of them, by 0.2 to 0.5 eV, and at 7 of 183 stable charges.", "definitions": "The two parts are nearest neighbours of their kinds of site, and an interstitial lies beside its partner or on an atom beside it. A binding energy is the separate parts' energy less the pair's, so it's positive where they attract. At a fixed charge the parts share it in the cheapest way that their counted states allow, which may leave a hole (h⁺) or an electron (e⁻) to the crystal. At a given Fermi level each has its own stable charge, and electrons come and go at that level. A neutral defect is the lowest of its neutral state and its charged ones with their carriers given to the crystal, at the band's edge or self-trapped. Each charge has the lowest sites, shape and spin that were found for it, so a level may join states on unlike sites. Levels are thermodynamic. Stable charges, structures and unlabelled values are HSE06's. A level at or just beyond an edge is of a localised state, and may lie inside the real gap, above all where HSE06's is too narrow. Another functional's values are for the same charges, from its own valence band, and may lie outside its own gap. They're left out where no such state was obtained in it, or its lowest isn't counted. A state isn't counted if a carrier has over 30% of its weight spread on the far half of the atoms, so shallow, hydrogen-like levels are missing, and such a donor or acceptor shows as charged across the gap. Nor is one in which the host breaks down at an extreme charge, by joining its anions with more holes than the parts bring or by further atoms leaving their sites, though most that have a milder charge's shape do count, as do most pairs with v_O at +2. Such states weren't searched in full. A state's energy is its cell's less the perfect cell's, with its electrons exchanged at the valence band's top and no reservoir for its atoms. Its nearest atoms are in Å from its middle. An atom's moment is the spin in its share of the cell, which can be a neighbour's dangling bond's. A small v is a vacancy.", "notes_with_values_in_HSE06_unless_they_name_another_method": [], "band_gap_eV": {"HSE06": 1.35, "r2SCAN": 0.96}, "binding_energies": {"at_fixed_charge": [{"reaction": "Mg_Ga(-1) + H_i(+1) → Mg_Ga–H_i(0)", "binding_eV": {"HSE06": 0.62, "r2SCAN": 0.57, "r2SCAN_in_the_large_cell": 0.56}}, {"reaction": "Mg_Ga(-1) + H_i(-1) → Mg_Ga–H_i(-2)", "binding_eV": {"HSE06": -0.15, "r2SCAN": -0.13, "r2SCAN_in_the_large_cell": -0.14}}], "by_fermi_level_in_HSE06": [{"fermi_level": "the valence band's top", "reaction": "Mg_Ga(-1) + H_i(+1) → Mg_Ga–H_i(0)", "binding_eV": {"HSE06": 0.62}}, {"fermi_level": "mid-gap", "reaction": "Mg_Ga(-1) + H_i(+1) → Mg_Ga–H_i(0)", "binding_eV": {"HSE06": 0.62}}, {"fermi_level": "the conduction band's bottom", "reaction": "Mg_Ga(-1) + H_i(-1) → Mg_Ga–H_i(-2)", "binding_eV": {"HSE06": -0.15}}], "between_neutral_defects_in_HSE06": {"binding_eV": {"HSE06": 1.97}, "with_their_carriers_in_the_crystal": ["Mg_Ga(-1)", "H_i(+1)"]}}, "stable_charges_in_HSE06": [0, -2], "charge_transition_levels": [{"transition": "(0/-2)", "above_valence_band_eV": {"HSE06": 1.29, "r2SCAN": 1.05, "r2SCAN_in_the_large_cell": 1.05}, "below_conduction_band_in_HSE06_eV": 0.05}], "levels_of_metastable_charges_between": [{"transition": "(-1/-2)", "above_valence_band_eV": {"HSE06": 0.67, "r2SCAN": 0.49}, "below_conduction_band_in_HSE06_eV": 0.68}], "parts_alone": {"Mg_Ga": {"stable_charges_in_HSE06": [-1], "charge_transition_levels": []}, "H_i": {"stable_charges_in_HSE06": [1, -1], "charge_transition_levels": [{"transition": "(+1/-1)", "above_valence_band_eV": {"HSE06": 0.91, "r2SCAN": 0.7, "r2SCAN_in_the_large_cell": 0.7}, "below_conduction_band_in_HSE06_eV": 0.44}], "levels_of_metastable_charges_between": [{"transition": "(0/-1)", "above_valence_band_eV": {"HSE06": 0.43, "r2SCAN": 0.3, "r2SCAN_in_the_large_cell": 0.31}, "below_conduction_band_in_HSE06_eV": 0.92}]}}, "states": [{"method": "HSE06, with r²SCAN's change to the finer mesh in its energy", "charge": 0, "stable_for_fermi_levels_eV": [0.0, 1.29], "net_spin_μB": 0, "structure": "One Mg lies 0.51 Å from a 4-fold site of Ga, with 1 H at 1.94 Å and 3 As at 2.48 to 2.51 Å. One H lies between the sites, with 1 As at 1.51 Å. Those two atoms are 1.94 Å apart.", "energy_eV": {"HSE06": 1844.404}, "of_which_Kumagai_Oba_correction_eV": 0, "nearest_atoms": ["Mg -0.43 0.43 0.75", "H 0.43 -0.43 -0.75", "As 1.44 -1.44 -1.26", "As -1.68 -1.37 1.91", "As 1.36 1.68 1.91", "As -1.65 1.65 -1.08", "Ga 2.75 0.21 -2.53", "Ga -0.21 -2.75 -2.53", "Ga 2.69 -2.69 0.49"], "next_state_found": {"method": "HSE06, with r²SCAN's change to the finer mesh in its energy", "higher_by_eV": {"HSE06": 0.25}, "net_spin_μB": 0, "structure": "One Mg lies on a 4-fold site of Ga, with 4 As at 2.51 to 2.59 Å. One H lies between the sites, with 1 As at 1.54 Å. Those two atoms are 3.75 Å apart."}}, {"method": "HSE06, with r²SCAN's change to the finer mesh in its energy", "charge": -1, "stable_for_fermi_levels_eV": null, "net_spin_μB": 1, "structure": "One Mg lies on a 4-fold site of Ga, with 1 H at 2.10 Å and 4 As at 2.53 to 2.58 Å. One H lies between the sites, with 1 As at 1.71 Å. Those two atoms are 2.10 Å apart. Its largest moments, in μB, are 0.24 on H, 0.21 on Ga and 0.13 on As.", "energy_eV": {"HSE06": 1846.325}, "of_which_Kumagai_Oba_correction_eV": 0.092}, {"method": "HSE06, with r²SCAN's change to the finer mesh in its energy", "charge": -2, "stable_for_fermi_levels_eV": [1.29, 1.35], "net_spin_μB": 0, "structure": "One H lies between the sites, with 1 Ga at 1.68 Å. One Mg lies on a 4-fold site of Ga, with 1 H at 2.12 Å, 4 As at 2.53 to 2.63 Å and 1 Ga at 3.17 Å. Those two atoms are 2.12 Å apart.", "energy_eV": {"HSE06": 1846.994}, "of_which_Kumagai_Oba_correction_eV": 0.359, "nearest_atoms": ["H 0.59 -0.62 0.62", "Mg -0.59 0.62 -0.62", "Ga -0.34 -1.62 1.61", "As -2.34 -0.66 0.66", "As 0.80 2.28 0.71", "As 0.80 -0.71 -2.28", "Ga 2.16 -2.09 -0.83", "Ga 2.16 0.83 2.09", "As -2.06 2.16 -2.16", "As 0.77 -0.59 3.53", "As 0.77 -3.53 0.59", "As 3.54 -0.64 0.64"]}], "search": {"charges_tried": [-4, -3, -2, -1, 0, 1, 2], "r2SCAN_relaxations_in_the_small_cell": 313, "r2SCAN_relaxations_in_the_main_cell": 23, "HSE06_relaxations": 7}, "host_crystal": {"lattice": "relaxed in r²SCAN", "primitive_cell_Å": ["2.8335 -2.8335 0.0000", "-2.8335 0.0000 -2.8333", "2.8335 2.8335 0.0000"], "atoms_Å": ["Ga 0.0000 0.0000 0.0000", "As 1.4167 -1.4167 -1.4167"], "static_permittivity_in_r2SCAN_xx_yy_zz": [13.6, 13.6, 13.6], "supercells": {"small": {"atoms": 64, "nearest_image_Å": 11.3}, "main": {"atoms": 216, "nearest_image_Å": 17.0, "matrix": [[3, 6, 3], [3, 0, 3], [3, 0, -3]], "k_point": [0.23, -0.23, -0.25]}, "large": {"atoms": 440, "nearest_image_Å": 23.7}}}, "run_times": ["search of many r²SCAN relaxations, four at a time, in the small cell, 11 runs (64 to 65 atoms): 618 to 1,884 s each on 16 vCPUs (AMD EPYC).", "r²SCAN relaxation, in the main cell: 72 s on 32 vCPUs (AMD EPYC).", "r²SCAN relaxation, in the main cell, 23 runs: 7 to 13 s each on one H100.", "HSE06 band edges, in the primitive cell (2 atoms): 15 s on 32 vCPUs (AMD EPYC).", "r²SCAN band edges, in the primitive cell, 2 runs (2 atoms): 6 to 25 s each on 32 vCPUs (AMD EPYC).", "HSE06 relaxation, in the main cell, 8 runs: 16 to 54 s each on one H100.", "r²SCAN single point, in the main cell on 2×2×2 k-points: 273 s on 32 vCPUs (AMD EPYC).", "r²SCAN single point, in the main cell on 2×2×2 k-points, 12 runs: 11 to 20 s each on one H100.", "r²SCAN single point, in the main cell, 6 runs: 5 to 8 s each on one H100.", "r²SCAN relaxation, in the large cell, 3 runs: 14 to 24 s each on one H100."]}